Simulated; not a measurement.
{"formula": "La5Pb3Sb", "space_group": "P6_3/mcm", "property": "electric field gradients and quadrupole couplings", "method": {"name": "r²SCAN", "program": "dft", "known_error": "In our tests on 74 crystals, 83 quadrupole couplings of various elements lay typically 10% from the measured ones, and within 25% four times in five, though small ones can be far off."}, "notes": ["The gradients are for atoms at rest. Vzz is the tensor's principal value of largest size. A coupling is the size of eQVzz/h, for the isotope's tabulated quadrupole moment Q (Stone, IAEA, INDC(NDS)-0833, 2021). A site's number counts its element's sites in the structure's order.", "Spin–orbit coupling is left out, which can move the gradients at and beside Pb and Sb. In our tests it moved some heavy elements' by next to nothing, and Bi's in Bi₂Se₃ by over half.", "We haven't compared a gradient at Pb with measurement, so the known error doesn't cover it."], "caution": "Some of these results are doubtful; see the notes after them.", "values": {"sites": {"La1": {"Vzz_1e21_V_per_m2": 0.75, "asymmetry": 0.0, "isotope": "139La", "quadrupole_coupling_size_MHz": 3.74, "highest_NQR_line_MHz": 0.802}, "La2": {"Vzz_1e21_V_per_m2": -9.36, "asymmetry": 0.18, "isotope": "139La", "quadrupole_coupling_size_MHz": 46.6, "highest_NQR_line_MHz": 9.96}, "Pb": {"Vzz_1e21_V_per_m2": 20.9, "asymmetry": 0.0}, "Sb": {"Vzz_1e21_V_per_m2": 6.22, "asymmetry": 0.0, "Vzz_axis": "along c", "isotope": "121Sb", "quadrupole_coupling_size_MHz": 81.7, "highest_NQR_line_MHz": 24.5}}}, "structure": {"cell": {"a": 9.843, "c": 7.365}, "sites": [["La", "4d", "1/3", "2/3", 0], ["La", "6g", 0.257, 0, 0.25], ["Pb", "6g", 0.6052, 0, 0.25], ["Sb", "2b", 0, 0, 0]], "relaxed_in": "r²SCAN", "starting_structure": "a calculated one from the Materials Project"}, "ground_state": {"method": "r²SCAN", "program": "dft", "energy_above_hull_meV_per_atom": 76, "magnetic_order": "none"}, "notes_on_the_results": {"notes": ["At Sb, a coarser mesh of k-points changes the gradient by 8%.", "By Löwdin's projections, Sb's p orbital along the axis of Vzz holds 1.17 electrons, and the two across it 1.24 each on average. These counts move charge from anions to cations, so they compare only between sites with like neighbours, and to about 0.03 electron. In our tests an imbalance of under 0.2 electron followed the gradient poorly.", "At La1, La2 and Pb, a coarser mesh of k-points may change the gradient by up to a quarter, or by 0.04 × 10²¹ V/m² where it is small."]}, "run_times": {"this_property": ["r²SCAN single point with electric field gradients, 2 runs (18 atoms): 13 s (175 k-points) and 27 s (441 k-points) on 16 vCPUs (AMD EPYC).", "r²SCAN single point (18 atoms, 175 k-points): 19 s on 16 vCPUs (AMD EPYC).", "Together these used 16 vCPU-minutes."]}}